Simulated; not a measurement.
{"formula": "Ca5ZnO6", "space_group": "C2/m", "property": "Seebeck coefficient against doping and temperature", "of": {"carriers": "electrons"}, "method": {"name": "Boltzmann equation at a constant relaxation time, on HSE06's bands with spin–orbit coupling, as our own script fitted them to its levels and r²SCAN's", "program": "The DFT code and BoltzTraP2 26.3.1", "known_error": "In our only tests with gaps over 1 eV in r²SCAN, on three oxides and TiCoSb, whose gaps reach 2.2 eV, it fell short of all 14 measured coefficients, typically by a third."}, "notes": ["BoltzTraP2 interpolated the bands from 259 k-points that symmetry leaves distinct, and misses further points near the edges by about 1 meV.", "Each mass is that of one parabolic band with as many electrons and the same conductivity or Seebeck coefficient.", "The values without an axis are for grains of all orientations side by side. In so low a symmetry the axes are the conductivity's principal ones, which are found anew at each doping and temperature.", "While one sign of carrier conducts, the coefficient depends on how the relaxation time changes with energy, and not on its length. The second set of values has scattering in proportion to the density of states, which in doped crystals missed measurements by more, nearly always falling short, and sometimes had the wrong sign.", "Doping only moves the Fermi level in the static crystal's bands, which is crude at 10²¹ per cm³. Phonon drag and polarons are left out, and whether the crystal can be so doped or so heated isn't calculated.", "The remaining notes are on the crystal's structure and ground state.", "The gap in r²SCAN is typically 20 to 30% too narrow, by our tests."], "caution": "Some of these results are doubtful; see the notes after them.", "structure": {"cell": {"a": 5.769, "b": 10.009, "c": 5.758, "beta": 109.37}, "sites": [["Ca", "2a", 0, 0, 0], ["Ca", "4g", 0, 0.3361, 0], ["Ca", "4h", 0, 0.1672, 0.5], ["Zn", "2d", 0, 0.5, 0.5], ["O", "4i", 0.2589, 0, 0.7417], ["O", "8j", 0.2444, 0.3381, 0.7465]], "relaxed_in": "r²SCAN", "starting_structure": "a calculated one from the Alexandria database"}, "values": {"net_doping_per_cm3": [1e+18, 1e+19, 1e+20, 1e+21], "seebeck_coefficient_microvolt_per_K": {"300 K": [-377, -189, -58, null], "600 K": [-468, -274, -108, null], "900 K": [-524, -328, -150, null]}, "seebeck_coefficient_with_scattering_by_density_of_states_microvolt_per_K": {"300 K": [-326, -146, -34, null], "600 K": [-417, -225, -69, null], "900 K": [-469, -274, -100, null]}, "seebeck_coefficient_by_axis_microvolt_per_K": {"best conducting": {"300 K": [-377, -189, -58, null], "600 K": [-468, -274, -108, null], "900 K": [-524, -328, -150, null]}, "second": {"300 K": [-377, -189, -58, null], "600 K": [-468, -274, -108, null], "900 K": [-524, -328, -150, null]}, "third": {"300 K": [-377, -189, -57, null], "600 K": [-468, -274, -107, null], "900 K": [-523, -327, -149, null]}}, "conductivity_over_relaxation_time_1e18_per_ohm_m_s": {"300 K": [0.068, 0.67, 6.2, null], "600 K": [0.065, 0.64, 6.1, null], "900 K": [0.062, 0.62, 5.9, null]}, "conductivity_over_relaxation_time_by_axis_1e18_per_ohm_m_s": {"best conducting": {"300 K": [0.07, 0.69, 6.4, null], "600 K": [0.067, 0.66, 6.2, null], "900 K": [0.064, 0.64, 6.0, null]}, "second": {"300 K": [0.068, 0.68, 6.3, null], "600 K": [0.066, 0.65, 6.1, null], "900 K": [0.063, 0.62, 5.9, null]}, "third": {"300 K": [0.065, 0.65, 6.0, null], "600 K": [0.062, 0.62, 5.8, null], "900 K": [0.06, 0.59, 5.6, null]}}, "fermi_level_above_the_conduction_band_bottom_eV": {"300 K": [-0.05, 0.02, 0.18, null], "600 K": [-0.15, -0.02, 0.17, null], "900 K": [-0.28, -0.09, 0.15, null]}, "conductivity_mass_in_electron_masses": {"300 K": [0.42, 0.42, 0.45, null], "600 K": [0.43, 0.44, 0.46, null], "900 K": [0.45, 0.46, 0.48, null]}, "seebeck_mass_in_electron_masses": {"300 K": [0.4, 0.41, 0.42, null], "600 K": [0.41, 0.41, 0.42, null], "900 K": [0.42, 0.42, 0.44, null]}, "highest_power_factor_over_relaxation_time_1e10_W_per_m_K2_s": {"300 K": 2.6, "600 K": 7.2, "900 K": 16}, "doping_at_that_power_factor_per_cm3": {"300 K": 2e+19, "600 K": 6e+19, "900 K": 6e+20}, "seebeck_coefficient_at_that_power_factor_microvolt_per_K": {"300 K": -130, "600 K": -136, "900 K": -76}, "with_a_coefficient_of_at_least_100_microvolt_per_K": {"highest_power_factor_over_relaxation_time_1e10_W_per_m_K2_s": {"900 K": 13}, "doping_at_that_power_factor_per_cm3": {"900 K": 2e+20}, "seebeck_coefficient_at_that_power_factor_microvolt_per_K": {"900 K": -124}}, "gap_of_these_bands_eV": 5.13}, "ground_state": {"method": "r²SCAN", "program": "dft", "energy_above_hull_meV_per_atom": 58, "magnetic_order": "none"}, "notes_on_the_results": {"notes": ["The bands are r²SCAN's, corrected by a fit to HSE06's own levels at 46 k-points. Near the edges the fit misses a point that is left out of it by about 3 meV, on average.", "The bands have a gap of 5.13 eV, against a gap of 4.17 eV in r²SCAN with spin–orbit coupling.", "Within 0.3 eV of their bottom, the conduction bands have minima at Γ (one valley).", "A null Seebeck coefficient at one doping is where the Fermi level would lie over 0.5 eV beyond the gap, which wasn't calculated.", "The highest power factor is sought among the dopings of 10¹⁷ to 10²¹ per cm³ that give the coefficient the carriers' own sign, and leave the Fermi level within 0.5 eV of the gap. At 900 K it is still rising at one of those limits. At 900 K its coefficient is under 100 μV/K in size, so the carriers' own conduction of heat would leave a poor thermoelectric."]}, "run_times": {"this_property": ["r²SCAN+SOC single point with band energies, 6 runs (12 atoms, 4×4×4 k-mesh): from 9 s (bands at 10 k-points) to 24 s (bands at 90 k-points) on 16 vCPUs (AMD EPYC), summing to 1.7 min.", "Gaussian-process model of a hybrid's correction to the bands, 3 runs: 1 to 3 s each on 4 vCPUs (AMD EPYC), summing to 6 s.", "HSE06+SOC single point with band energies, 2 runs (12 atoms, 3×3×3 k-mesh, light settings): 59 s (bands at 20 k-points) and 62 s (bands at 16 k-points) on 16 vCPUs (AMD EPYC).", "BoltzTraP2, band interpolation and Boltzmann transport (12 atoms, 14 bands, 259 irreducible k-points): 10 s on 4 vCPUs (AMD EPYC).", "BoltzTraP2, band interpolation and search for valleys (12 atoms, 14 bands, 259 irreducible k-points): 5 s on 4 vCPUs (AMD EPYC).", "Together these used 61 vCPU-minutes."]}}